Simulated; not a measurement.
{"formula": "SrNp2F11", "space_group": "Ibam", "property": "magnetic ground state among collinear orders", "method": {"name": "r²SCAN", "program": "dft", "known_error": "On compounds of Ce, Yb and the actinides in our tests, it told rightly whether a magnet has a net moment or is an antiferromagnet in 29 of 41, and gave moments to 30 of 43 that have no magnetic order."}, "notes": ["The moments are spins alone, and a site's is that within a sphere whose radius is about 0.4 of its atom's shortest bond.", "The values with spin–orbit coupling rest on a further run, with no atom moved and the spins started along c. All the others leave it out. A small change in an actinide's spin doesn't show that the coupling matters little.", "The polarisation is averaged over about 0.1 eV.", "A partly filled 5f shell has several states in r²SCAN, and a calculation can end in one that is up to 0.1 eV per atom above the lowest, with another gap and another ranking of the magnetic orders.", "The moments on neptunium are the spins alone, without the orbital moment, which opposes the spin and is usually as large or larger. The real moments on neptunium, and their order, may be quite different, or they may vanish.", "The fillings of the 5f orbitals in these states weren't compared, so some of the difference between them may not be a coupling of the spins.", "r²SCAN can give a metal moments that are too large, or that the real one lacks, and can choose the wrong order."], "caution": "Some of these results are doubtful; see the notes after them.", "values": {"magnetic_order": "ferrimagnetic", "kind_of_order_is_decided_in_this_method": true, "net_moment_μB_per_formula_unit": 2.51, "magnetisation_T": 0.12, "site_moments_μB": {"Np": [2.16, -2.15]}, "spin_polarisation_at_fermi_level_percent": 48, "with_spin_orbit": {"sizes_of_spin_moments_μB": {"Np": 2.02}, "net_spin_moment_μB_per_formula_unit": 4.73}, "without_it_on_the_same_k_points": {"sizes_of_spin_moments_μB": {"Np": 2.15}, "net_spin_moment_μB_per_formula_unit": 2.51}, "list_of_orders": [{"order": "the ground state's order (spins opposed in half of the Np–Np pairs at 4.47 Å, half at 4.54 Å and half at 6.13 Å)", "energy_meV_per_magnetic_atom": -125}, {"order": "spins opposed in none of the Np–Np pairs at 4.47 Å, all at 4.54 Å and all at 6.13 Å", "energy_meV_per_magnetic_atom": -64}, {"order": "spins opposed in all of the Np–Np pairs at 4.47 Å, none at 4.54 Å and none at 6.13 Å", "energy_meV_per_magnetic_atom": -53}, {"order": "spins opposed in all of the Np–Np pairs at 4.47 Å, all at 4.54 Å and all at 6.13 Å", "energy_meV_per_magnetic_atom": -53}, {"order": "parallel spins", "energy_meV_per_magnetic_atom": 0}]}, "structure": {"cell": {"a": 8.439, "b": 10.48, "c": 11.406}, "sites": [["Sr", "4a", 0, 0, 0.25], ["Np", "8j", 0.1486, 0.3199, 0], ["F", "4d", 0.5, 0, 0], ["F", "8j", 0.13, 0.7151, 0], ["F", "16k", 0.093, 0.1897, 0.1355], ["F", "16k", 0.2325, 0.0724, 0.3707]], "relaxed_in": "r²SCAN", "starting_structure": "a calculated one from the Alexandria database"}, "ground_state": {"method": "r²SCAN", "program": "dft", "energy_above_hull_meV_per_atom": 25}, "notes_on_the_results": {"notes": ["By their coarse meshes of k-points, the list's energies can be several meV off.", "Spins are opposed in half of the Np–Np pairs at 4.47 Å and in half at 4.53 Å. The pairs that F bridges at over 140° are Np–F–Np at 4.47 Å (158°) and 4.53 Å (180°), half opposed.", "This is the lowest state found from ten collinear starts. The list's distances and energies, per Np, are from rougher runs with fewer k-points, on the structure relaxed from parallel spins. With the two compared states relaxed and with the full k-points, this state lies 130 meV per Np below parallel spins. The list leaves out further states, from +0.2 up.", "The ground state's Fermi level lies less than 0.1 eV above a gap of about 0.4 eV, with 2 electrons between them for every 28 atoms, and less than 0.1 eV below a gap of about 1.3 eV, with 2 holes between them for every 28 atoms. It isn't a half-metal: the minority spin has a gap of 0.62 eV, but the bands that touch have opposite spins. r²SCAN puts the filled 5f levels of neptunium too high and the empty ones too low, which can close a gap, and then makes its magnetic order and spin polarisation unreliable. Such salts are usually insulators, so the real crystal may well have a gap."]}}